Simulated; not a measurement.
{"formula": "MgCdTe2", "space_group": "Pmn2_1", "property": "lattice thermal conductivity", "of": {"temperature_K": 300}, "method": {"name": "the phonons' Boltzmann equation with three-phonon, four-phonon and isotope scattering, and wave-like tunnelling between branches, on forces from r²SCAN+rVV10", "program": "The DFT code, phono3py 4.13 and FourPhonon 1.3, with our own scripts for the force constants", "known_error": "In our test of r²SCAN near 300 K on 44 crystals that are bonded in three dimensions, it lay typically 13% above single crystals' measured values and 50% above polycrystals', and one in ten was off by a factor of 2."}, "notes": ["Mg and Cd are ordered here on sites with like surroundings, over which a real sample may mix them at random. The conductivity is the ordered model's. Scattering by disorder is left out, so the disordered alloy's may be several times lower, above all where it mixes unlike masses.", "The conductivity is a mean over directions, for the perfect lattice as it is at 0 K, whether or not that survives to this temperature.", "The force constants were fitted to the forces in 178 randomly displaced supercells, with Born charges found by perturbation theory with r²SCAN.", "The strongest bonds set the cubic forces' share, which says little of a loosely held atom.", "The carriers' medians are weighted by the heat that each mode carries, and that of the free path needn't be the product of the other two. These medians follow whichever modes still carry the heat, so more scattering can raise them.", "Branches are counted from the lowest at each wavevector.", "The phonons' mesh has 1,377 wavevectors, and a listed mode's share of the heat is that of all its equivalent wavevectors together. The modes nearest Γ also stand for the longer waves that the mesh misses, so their shares, and those of the lowest frequencies, depend on the mesh. The four-phonon rates are sampled at random, so the lifetime and share of a mode that is scattered mostly that way can be far off.", "Tunnelling between branches is in the conductivity, and is left out of the shares of the heat and of the medians.", "The grains' walls are taken to scatter every phonon. The values by axis within one grain have the bulk crystal's tunnelling.", "An element's sites are numbered in the order in which the structure lists them.", "Wavevectors q are in the reciprocal axes of the conventional cell.", "The values leave out spin–orbit coupling.", "The remaining notes are on the crystal's structure and ground state.", "The gap in r²SCAN+rVV10 is typically 20 to 30% too narrow, by our tests.", "With spin–orbit coupling a gap in r²SCAN+rVV10 is usually too narrow, so it needn't be nearer the real one than the gap without."], "structure": {"cell": {"a": 4.587, "b": 7.908, "c": 7.498}, "sites": [["Mg", "2a", 0, 0.0815, 0], ["Cd", "2a", 0, 0.4142, 0.4996], ["Te", "2a", 0, 0.0777, 0.372], ["Te", "2a", 0, 0.4134, 0.8768]], "relaxed_in": "r²SCAN+rVV10", "starting_structure": "a calculated one from the Alexandria database"}, "values": {"conductivity_W_per_m_K": 4.2, "conductivity_by_axis_W_per_m_K": {"a": 4.6, "b": 3.7, "c": 4.4}, "isotopically_pure_conductivity_W_per_m_K": 4.3, "conductivity_in_100_nm_grains_W_per_m_K": 2.2, "conductivity_by_axis_within_one_100_nm_grain_W_per_m_K": {"a": 2.6, "b": 1.9, "c": 2.1}, "frequency_below_which_heat_is_carried_in_100_nm_grains_cm-1": {"50%": 38, "90%": 80}, "percent_of_heat_by_the_lowest_three_branches_in_100_nm_grains": 48, "lattice_thermal_diffusivity_mm2_per_s": 3.6, "isochoric_heat_capacity_MJ_per_m3_K": 1.17, "heat_carriers": {"median_free_path_nm": 93, "median_speed_km_per_s": 1.5, "median_lifetime_ps": 66, "percent_of_heat_capacity_that_carries_half_the_heat": 1.0}, "frequency_below_which_heat_is_carried_cm-1": {"50%": 25, "90%": 63}, "percent_of_heat_by_frequency_cm-1": {"0 to 20": 36, "20 to 30": 24, "30 to 40": 13, "40 to 50": 8, "50 to 60": 7, "60 to 70": 4, "70 to 80": 2, "80 to 90": 2, "over 90": 3}, "percent_of_heat_by_branch": {"1": 22, "2": 28, "3": 19, "4": 4, "5": 4, "6": 4, "7 to 24": 19}, "modes_that_carry_the_most_heat": [{"branch": 3, "at": "q = (0, 0, 1/9)", "equivalent_wavevectors": 2, "frequency_cm-1": 19, "speed_km_per_s": 3.7, "lifetime_ps": 180, "percent_of_heat": 2.6}, {"branch": 3, "at": "q = (0, 1/9, 0)", "equivalent_wavevectors": 2, "frequency_cm-1": 16, "speed_km_per_s": 3.4, "lifetime_ps": 230, "percent_of_heat": 2.6}, {"branch": 2, "at": "q = (1/17, 1/9, 1/9)", "equivalent_wavevectors": 8, "frequency_cm-1": 14, "speed_km_per_s": 1.9, "lifetime_ps": 240, "percent_of_heat": 2.5}, {"branch": 3, "at": "q = (1/17, 0, 0)", "equivalent_wavevectors": 2, "frequency_cm-1": 14, "speed_km_per_s": 3.3, "lifetime_ps": 260, "percent_of_heat": 2.5}, {"branch": 3, "at": "q = (0, 1/9, 1/9)", "equivalent_wavevectors": 4, "frequency_cm-1": 23, "speed_km_per_s": 3.2, "lifetime_ps": 120, "percent_of_heat": 2.1}, {"branch": 3, "at": "q = (1/17, 0, 1/9)", "equivalent_wavevectors": 4, "frequency_cm-1": 22, "speed_km_per_s": 3.2, "lifetime_ps": 120, "percent_of_heat": 2.0}, {"branch": 2, "at": "q = (0, 1/9, 1/9)", "equivalent_wavevectors": 4, "frequency_cm-1": 13, "speed_km_per_s": 1.9, "lifetime_ps": 300, "percent_of_heat": 1.9}, {"branch": 3, "at": "q = (1/17, 1/9, 1/9)", "equivalent_wavevectors": 8, "frequency_cm-1": 27, "speed_km_per_s": 3.0, "lifetime_ps": 67, "percent_of_heat": 1.8}], "heat_capacity_weighted_anharmonic_linewidth_percent_of_frequency": 1.5, "cubic_forces_at_classical_thermal_displacements_percent_of_harmonic": 24, "four_phonon_percent_of_heat_carrying_phonons_scattering": 23, "tunnelling_percent_of_conductivity": 1}, "ground_state": {"method": "r²SCAN+rVV10", "program": "dft", "energy_above_hull_meV_per_atom": 3, "magnetic_order": "none"}, "notes_on_the_results": {"notes": ["The conductivity would be 36% higher without four-phonon scattering, and 1% lower in the relaxation-time approximation.", "Our own correction for the longest sound waves, which phono3py's mesh samples poorly, gives 12% of the conductivity.", "By the fitted force constants, the lowest optical mode at Γ is 29 cm⁻¹, moving the atoms mostly along a, with 50% of its kinetic energy on Cd and 49% on Te (41% on Te2); and the lowest mode of the waves that double the cell, at q = (0, 1/2, 0), is 23 cm⁻¹, moving the atoms mostly along a, with 50% of its kinetic energy on Cd and 50% on Te (49% on Te2). Under 40 cm⁻¹ the fit can be off by tens of cm⁻¹, and can hide a weak instability.", "A separate calculation of its harmonic spectrum, by frozen waves, found no imaginary mode at its own wavevectors."]}, "run_times": {"this_property": ["Drawing of randomly displaced supercells: 1 s on 4 vCPUs (Intel Xeon).", "r²SCAN+rVV10 single point, 134 runs: from 8 s (32 atoms, 6 k-points) to 26 s (40 atoms, 12 k-points) on 16 vCPUs (AMD EPYC), summing to 31 min.", "r²SCAN+rVV10 single point, 48 runs: from 20 s (24 atoms, 2×2×2 k-mesh) to 31 s (24 atoms, 8 k-points) on 4 vCPUs (AMD EPYC), summing to 20 min.", "r²SCAN DFPT permittivity and Born charges with their ground state (8 atoms, 54 k-points, further k-points of its own for the field's response): 40 s on 16 vCPUs (AMD EPYC).", "phono3py and FourPhonon, phonon Boltzmann transport with three-phonon scattering and randomly sampled four-phonon processes, after a fit of force constants to given forces (8 atoms, 1,377 three-phonon q-points): 5.5 min on 16 vCPUs (AMD EPYC).", "Together these used 11 vCPU-hours."]}}